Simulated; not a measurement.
{"formula": "RbVS3", "space_group": "Cmc2_1", "property": "refractive index and optical absorption", "method": {"name": "r²SCAN+rVV10 by independent particles, moved to HSE06's gap, without excitons, local fields, phonons or spin–orbit coupling", "program": "dft", "known_error": "In our tests on 54 crystals with direct gaps over 1.2 eV, it missed the refractive index measured below the gap by 3% on average, while Abbe numbers were about a quarter too high, and absorption near the edge was often only half the measured."}, "notes": ["The onsets share the error of HSE06's gap. We have no test on such crystals, and in our tests on other compounds of early transition metals HSE06 was usually wider than the measured gap, mostly an edge of absorption, by 0.4 to 1.0 eV."], "caution": "The crystal's structure or ground state is in some doubt; see the notes after the results.", "values": {"refractive_index_at_long_wavelengths": 2.72, "electronic_permittivity": 7.4, "refractive_index_at_589_nm": 3.97, "refractive_index_at_589_nm_by_polarisation": {"along a": 3.18, "along b": 3.52, "along c": 5.02}, "birefringence_at_long_wavelengths": 0.382, "birefringence_at_589_nm": 1.838, "abbe_number": null, "onset_of_direct_absorption_at_1_per_μm_eV": 1.82, "onset_above_band_gap_eV": 0.39, "onset_of_direct_absorption_at_10_per_μm_eV": 2.09, "direct_absorption_at_589_nm_per_μm": 11, "efficiency_of_an_ideal_solar_cell_0.5_μm_thick_by_direct_absorption_percent": 20.2}, "structure": {"cell": {"a": 6.931, "b": 12.344, "c": 5.811}, "sites": [["Rb", "4a", 0, 0.178, 0], ["V", "4a", 0, 0.4631, 0.3517], ["S", "4a", 0, 0.3079, 0.4945], ["S", "8b", 0.2285, 0.4491, 0.0397]], "relaxed_in": "r²SCAN+rVV10", "starting_structure": "a calculated one from the Open Quantum Materials Database"}, "ground_state": {"method": "r²SCAN+rVV10", "program": "dft", "energy_above_hull_meV_per_atom": 37, "magnetic_order": "none"}, "notes_on_the_results": {"notes": ["Every transition is moved up by 0.64 eV, which makes the least direct gap 1.43 eV, as in HSE06. That is also its band gap.", "The transition across r²SCAN+rVV10's least direct gap, at Γ, is forbidden or nearly so: its Kane energy 2|p|²/m is under 0.01 eV. The first transition at that point whose mean Kane energy is 1 eV or more lies 1.19 eV higher.", "Direct absorption that is under 1 per μm, but can still matter in a thick piece, begins at the least direct gap of 1.43 eV.", "Some polarisation reaches 1 per μm at 1.79 eV, and at 1.97 eV all of them do, a spread of 0.18 eV. By axis, it is first reached at 1.79 eV along a, 1.97 eV along b and 1.91 eV along c.", "Up to 8 eV, the mean ε₂, smoothed by 0.1 eV, has peaks of 9.2 at 2.3 eV, 9.0 at 2.9 eV and 6.9 at 4.6 eV.", "Light of 589 nm lies above the direct gap, so the index there is the real part of a complex one, which we haven't tested and which can change fast with the wavelength. The mean index doesn't rise from 656 nm to 486, where it is 3.50 and 3.06, so it has no Abbe number.", "Sunlight (AM1.5G) offers 31.7 mA/cm² above the band gap of 1.43 eV, of which a film 500 nm thick on a mirror, with no reflection at its front, absorbs 19.6. With only the radiative loss of a perfect absorber with that gap, a film's efficiency would be 20.2%.", "The remaining notes are on the crystal's structure and ground state.", "The crystal's relaxation moved far from the starting structure.", "At its size, the gap in r²SCAN+rVV10 is typically 20 to 40% too narrow, by our tests, and can be under half the real one."]}, "run_times": {"this_property": ["HSE06 single point with band energies (10 atoms, 64 k-points, bands at 1 k-point): 23 s on 16 vCPUs (Intel Xeon).", "r²SCAN+rVV10 single point with independent-particle optics (10 atoms, 120 k-points, 60-point k-mesh for the optics, 96 bands, k·p interpolation between the k-points): 75 s on 4 vCPUs (Intel Xeon).", "r²SCAN+rVV10 single point with independent-particle optics (10 atoms, 120 k-points, 1 k-point for the optics, 26 empty bands): 55 s on 4 vCPUs (Intel Xeon).", "Together these used 15 vCPU-minutes."]}}